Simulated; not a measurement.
{"step": "CH3OH* → CH3* + OH*", "covered_by": "C2H5*, 6 in the cell, or 5.9 a nm²", "face": "Ru(0001)", "about": "Part of a network of reactions for the thermal atomic layer deposition of Ru on itself. The slab was cut from the crystal at rev-vdW-DF2's lattice (a = 2.711, c = 4.276 Å), and is 6.4 Å thick, with its lowest 50% of atoms held. In rev-vdW-DF2's tests of this slab with Cl, CO and an adatom, a finer k-mesh than the energies' moved an energy of adsorption by up to 0.01 eV (0.5%), a wider cell (where the site was the same) by 0.01 eV (0.6%), and more held layers by 0.07 eV (3.3%), where the percentages are of those energies' mean size.", "method": "Plane-wave PAW DFT in our DFT code. rev-vdW-DF2 made the structures and vibrations, from starts that learned potentials proposed, and r²SCAN+rVV10, optB88-vdW and RPBE are single points on those structures. optB88-vdW is close kin to rev-vdW-DF2, so their agreement shows little. RPBE has no dispersion, so it binds large fragments too weakly, to the slab and to each other. A star marks what is adsorbed. Energies are electronic, with no zero-point energy unless they say so. PET-MAD ran with D3 dispersion. The slab is Ru64, with its lowest 32 atoms held, in a cell of 1.02 nm² by 25 Å, with a dipole correction. Its k-mesh is 2×2 shifted for structures and 3×3 shifted for energies, which are extrapolated from a Gaussian smearing of 0.2 eV. Each energy had a search for lower electronic states. rev-vdW-DF2's also tested for a magnet, and the other methods have spin only where it found one. In a bond or a structure the slab's atoms are marked (s) and the layer's (l), and z is from the slab's highest atom under the layer alone. Atoms count as bonded within 1.22 times the sum of their covalent radii plus 0.1 Å, and hollows of different stacking aren't told apart. Wavenumbers are with the slab held still, so by the reduced mass the stretch of a bond to one of its atoms is too low, by up to about half where that atom is much the lighter. The layer is held still too, so the stretch of a heavy atom's bond to one of its light atoms can be several times too low. The layer's copies are spectators, and whatever the equation names is added to them. Every structure has that same count, which stay whole on the slab but are arranged anew, and its energy is taken against the layer alone, as its own search arranged it, which needn't be the lowest way. What is added can squeeze the spectators into the rest of a small cell, which can cost more than on a wide face at this coverage. Only a metal atom that is added, bare or in a complex, may bond to spectators, and not if one of its ligands is their like. Any other bond to one counts as another species, and so as another step. Whether such a layer would form, or last at a process's temperature, isn't tested here. Each reactant and product is at its lowest found, in a cell of its own with the whole layer.", "the_layer_alone_in_rev-vdW-DF2": {"copies_by_their_bonds": {"C to 3 Ru; H to 1 Ru": 2, "C to 1 Ru": 2, "C to 3 Ru; H to 1 Ru (×2)": 1, "C to 2 Ru; H to 1 Ru": 1}}, "search": "The learned potential PET-MAD began 18 scans and 40 guesses with the bonds half made, tried tops in 112 further arrangements of the spectators, and refined the lowest. DFT tried 3 of its lowest paths, and a lower one may exist. Moves between sites, of the spectators too, are taken to be faster than the step.", "known_errors": ["Against 15 barriers of small molecules on Ru, Rh, Ir and NiAl, derived from measurements (three are those of functionals that match molecular beams, one of them RPBE), the mean absolute error was 0.41 eV (46% of the mean size) in rev-vdW-DF2, 0.50 (55%) in r²SCAN+rVV10, 0.35 (39%) in optB88-vdW and 0.16 (18%) in RPBE. On average rev-vdW-DF2 put the 7 from the gas 0.56 eV (77%) too low, the 5 splittings on the surface 0.29 eV (31%) too low and the 3 recombinations 0.28 eV (22%) too high. In rev-vdW-DF2, 29 differences between them of over 0.2 eV (0.87 on average) were 58% off, and 86% had the right sign. So rev-vdW-DF2 missed our pass mark (0.2 eV and 25%, with differences under 50% off and 85% right in sign). RPBE met it. Trends between faces are barely tested. No measured case had a halogen, a precursor or a large ligand, or was on Mo or a silicide.", "That check is of clean faces. Among spectators only two values were checked, water's binding among O on Ru and CO's barrier to burning among O on Rh (with 0.44 of a layer, against the measured 0.5), and the mean absolute error was 0.18 eV (20% of the mean size) in rev-vdW-DF2, 0.33 (37%) in r²SCAN+rVV10, 0.18 (21%) in optB88-vdW and 0.27 (30%) in RPBE. These are too few for a pass.", "A lower arrangement may exist. A fragment that is no step's reactant has seldom had such a start.", "Of 161 random states and tops on covered faces, a search twice as long from another seed found one lower by over 0.1 eV for 29 (18%), by 1.12 eV at most, and only a higher one for 25. It found one for 1 of the 2 that had none.", "In 14 random cases with no spin in the narrower cells, VASP's r²SCAN+rVV10 gave the saddles' heights over their two ends within 0.008 eV of this program's on average (1.0% of their mean size), and 0.04 eV at worst."], "outcome": "The top is a saddle that was converged on DFT's forces, with a negative curvature along its mode. DFT relaxations from its two sides gave the structures before and after it. Those could stop at 0.05 eV/Å, so either may be a shelf and no true minimum.", "top_above_the_reactants_eV": {"covered": {"rev-vdW-DF2": 2.22, "r²SCAN+rVV10": 2.22, "optB88-vdW": 2.14, "RPBE": 2.79, "range": "0.65 eV, 28% of their mean size (0.08 eV without RPBE)"}, "clean": {"rev-vdW-DF2": 1.68, "r²SCAN+rVV10": 1.83, "optB88-vdW": 1.67, "RPBE": 1.82}}, "top_above_the_free_molecule_eV": {"covered": {"rev-vdW-DF2": 1.9, "r²SCAN+rVV10": 1.83, "optB88-vdW": 1.75, "RPBE": 2.98, "range": "1.23 eV, 58% of their mean size (0.15 eV without RPBE)", "signs": "agree"}, "clean": {"rev-vdW-DF2": 0.92, "r²SCAN+rVV10": 0.91, "optB88-vdW": 0.88, "RPBE": 1.7}}, "top_above_the_products_eV": {"covered": {"rev-vdW-DF2": 2.33, "r²SCAN+rVV10": 2.45, "optB88-vdW": 2.28, "RPBE": 2.31, "range": "0.17 eV, 7% of their mean size (0.17 eV without RPBE)"}, "clean": {"rev-vdW-DF2": 2.64, "r²SCAN+rVV10": 2.95, "optB88-vdW": 2.5, "RPBE": 2.38}}, "reaction_energy_eV": {"covered": {"rev-vdW-DF2": -0.11, "r²SCAN+rVV10": -0.23, "optB88-vdW": -0.14, "RPBE": 0.47, "range": "0.70 eV, 295% of their mean size (0.12 eV without RPBE)", "signs": "differ, but only by RPBE's"}, "clean": {"rev-vdW-DF2": -0.96, "r²SCAN+rVV10": -1.12, "optB88-vdW": -0.83, "RPBE": -0.56}}, "rise_of_the_top_from_the_clean_face_eV": {"rev-vdW-DF2": 0.98, "r²SCAN+rVV10": 0.92, "optB88-vdW": 0.86, "RPBE": 1.28, "range": "0.42 eV, 42% of their mean size (0.12 eV without RPBE)", "signs": "agree"}, "rates": {"about": "By transition-state theory, at kT/h over the highest in free energy of the top and the two sides, with no tunnelling, diffusion or count of equivalent paths. Where two fragments meet, a constant is per site, and is to be multiplied by both coverages. The adsorbate's atoms vibrate harmonically on a rigid slab, with imaginary modes and those under 50 cm⁻¹ raised to that, which understates the entropy of what is loosely bound. They leave out the layer's own vibrations and the entropy of its arrangements.", "°C": [200, 300, 400], "forward": {"rev-vdW-DF2_zero_point_change_to_the_top_eV": -0.14, "rev-vdW-DF2_prefactor_over_the_top_at_300_°C_per_s": "3.8e+11", "log10_rate_constant_per_s": {"rev-vdW-DF2": [-10.7, -6.7, -3.9], "r²SCAN+rVV10": [-10.6, -6.7, -3.9], "optB88-vdW": [-9.8, -6.0, -3.3], "RPBE": [-16.7, -11.7, -8.2], "range": [6.9, 5.7, 4.9], "range_without_RPBE": [0.9, 0.7, 0.6]}}, "backward": {"rev-vdW-DF2_zero_point_change_to_the_top_eV": -0.04, "rev-vdW-DF2_prefactor_over_the_top_at_300_°C_per_s": "2.1e+13", "log10_rate_constant_per_s": {"rev-vdW-DF2": [-11.2, -6.8, -3.8], "r²SCAN+rVV10": [-12.4, -7.8, -4.7], "optB88-vdW": [-10.6, -6.4, -3.4], "RPBE": [-10.9, -6.7, -3.6], "range": [1.8, 1.4, 1.3], "range_without_RPBE": [1.8, 1.4, 1.3]}}, "from_the_gas": {"about": "Of an ideal gas that is trapped at every collision, and then either leaves or takes this step, on 15 sites a nm². It assumes a free way to where the path begins, which may be a ready hole in the layer, so the real chance may be orders of magnitude lower.", "collisions_per_site_and_s_at_10_Pa": [14000.0, 13000.0, 12000.0], "log10_chance_per_collision_if_the_way_in_is_free": {"rev-vdW-DF2": [-23.2, -19.7, -17.1], "r²SCAN+rVV10": [-22.4, -19.0, -16.5], "optB88-vdW": [-21.5, -18.3, -15.9], "RPBE": [-34.7, -29.1, -25.2], "range": [13.2, 10.8, 9.3], "range_without_RPBE": [1.7, 1.4, 1.2]}}}, "in_rev-vdW-DF2": {"apart": {"CH3OH*": "it lies clear of the slab", "CH3*": "C to 1 Ru", "OH*": "O to 2 Ru"}, "along_the_path": {"before": {"eV_against_the_top_on_the_structures_mesh": -1.58, "parting_C1–O5_Å": 1.43, "bonded": "O to 1 Ru"}, "top": {"eV_against_the_top_on_the_structures_mesh": 0.0, "parting_C1–O5_Å": 2.11, "bonded": "O to 2 Ru"}, "after": {"eV_against_the_top_on_the_structures_mesh": -1.66, "parting_C1–O5_Å": 2.67, "bonded": "C to 1 Ru; O to 2 Ru"}}, "at_the_top": {"bonds_to_the_slab_Å": {"O5–Ru(s)": [2.17, 2.19]}, "own_bonds_Å": {"C1–H2": 1.08, "C1–H3": 1.09, "C1–H4": 1.09, "O5–H6": 0.99}, "bader_charge_e": -0.37, "bader_charges_e": {"C1": -0.03, "H2": 0.04, "H3": 0.04, "H4": 0.03, "O5": -0.99, "H6": 0.54}, "work_function_eV": {"the_layer_alone": 3.65, "with_it": 3.71}, "moment_of_the_cell_μB": 0.21, "wavenumbers_cm-1": "441i 105 152 158 226 237 361 492 612 626 643 856 1346 1368 2998 3153 3206 3440", "to_the_nearest_spectators_Å": ["H6–H(l) 1.91", "H3–H(l) 1.98", "H4–H(l) 2.11"], "structure_Å": "C1 0.00 0.00 2.86; H2 0.99 -0.19 3.27; H3 -0.85 -0.44 3.37; H4 -0.16 0.97 2.38; O5 0.03 -1.73 1.65; H6 0.02 -2.56 2.19; Ru(s) -1.30 -1.70 -0.10; Ru(s) 1.34 -1.74 -0.08; H(l) -0.06 -3.87 3.57; H(l) -2.44 0.73 3.45; H(l) 0.20 2.94 3.05"}}, "notes": ["CH3OH* is bound differently on the clean face (O to 1 Ru), so the two faces' values are of unlike states.", "In RPBE the reactant lies above the free molecule at this structure, so barriers and rates from that state mean little there."], "doubts": ["Some of these results are doubtful; see the notes after them."], "notes_on_the_results": {"doubts": ["The top had the program's warning on its electronic state: unconfirmed state."]}, "run_times": ["a search for a fragment's layers with the learned potential PET-MAD (141 atoms): 2,943 s on 16 vCPUs (AMD EPYC).", "anneals by molecular dynamics, and relaxations with a learned potential, and not DFT (106 atoms): 96 s on one shared H100.", "relaxations with a learned potential, and not DFT (106 atoms): 2 s on one shared H100.", "rev-vdW-DF2 relaxation of a slab in our DFT code, 4 runs (106 atoms): 75 to 113 s each on 16 vCPUs (AMD EPYC).", "rev-vdW-DF2 single point on a slab in our DFT code, with a search for lower electronic states, 3 runs (106 to 112 atoms): 28 to 632 s each on 16 vCPUs (AMD EPYC).", "a search for a fragment's poses with the learned potential PET-MAD (70 atoms): 134 s on 16 vCPUs (AMD EPYC).", "a search for a step's saddles with the learned potential PET-MAD, 2 runs (70 to 112 atoms): 1,470 to 2,988 s each on 16 vCPUs (AMD EPYC).", "a search for a fragment's poses among spectators with the learned potential PET-MAD (112 atoms): 671 s on 16 vCPUs (Intel Xeon).", "rev-vdW-DF2 search for a saddle and its ends in our DFT code, with the learned potential PET-MAD choosing the steps (112 atoms): 2,548 s on 16 vCPUs (AMD EPYC).", "r²SCAN+rVV10 single point on a slab in our DFT code, with a search for lower electronic states (106 atoms): 183 s on 16 vCPUs (AMD EPYC).", "optB88-vdW single point on a slab in our DFT code, with a search for lower electronic states (106 atoms): 52 s on 16 vCPUs (AMD EPYC).", "RPBE single point on a slab in our DFT code, with a search for lower electronic states (106 atoms): 40 s on 16 vCPUs (AMD EPYC).", "r²SCAN+rVV10 single point on a slab in our DFT code, with a search for lower electronic states (112 atoms): 1,569 s on 32 vCPUs (Intel Xeon).", "optB88-vdW single point on a slab in our DFT code, with a search for lower electronic states (112 atoms): 241 s on 32 vCPUs (AMD EPYC).", "RPBE single point on a slab in our DFT code, with a search for lower electronic states (112 atoms): 126 s on 32 vCPUs (AMD EPYC).", "rev-vdW-DF2 force constants of an adsorbate by finite differences in our DFT code (112 atoms): 579 s on 16 vCPUs (AMD EPYC)."]}